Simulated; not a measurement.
{"formula": "YbSb2S4", "space_group": "Pnma", "property": "band gap", "method": {"name": "HSE06, without phonons or spin–orbit coupling", "program": "dft", "known_error": "In our tests HSE06 left no gap in two magnets that are measured to have one of about 1 eV or more."}, "notes": ["The calculation keeps the crystal's symmetry, so it could miss a gap that needs orbitals or charges to order, or atoms to pair.", "The remaining notes are on the crystal's structure and ground state.", "r²SCAN binds trivalent Yb too weakly, by about 0.6 eV for each Yb atom beyond its usual error, and divalent YbCl₂ by 0.4, in our tests against measurement. It also puts Yb's filled 4f levels too high, which narrows the gap of a compound of divalent Yb or closes it."], "caution": "The crystal's structure or ground state is in some doubt; see the notes after the results.", "values": {"band_gap_eV": 0.0, "sizes_of_the_largest_moments_within_atomic_spheres_μB": {"Yb": 0.81}}, "structure": {"cell": {"a": 12.37, "b": 3.718, "c": 14.744}, "sites": [["Yb", "4c", 0.224, 0.25, 0.1492], ["Sb", "4c", 0.3588, 0.25, 0.4447], ["Sb", "4c", 0.4498, 0.25, 0.8748], ["S", "4c", 0.1838, 0.25, 0.5267], ["S", "4c", 0.2785, 0.25, 0.7909], ["S", "4c", 0.4366, 0.25, 0.5959], ["S", "4c", 0.4564, 0.25, 0.2116]], "relaxed_in": "r²SCAN", "starting_structure": "a calculated one from the Materials Project"}, "ground_state": {"method": "r²SCAN", "program": "dft", "energy_above_hull_meV_per_atom": 64, "band_gap_eV": 0.0, "band_gap_with_spin_orbit_eV": 0.0, "magnetic_order": "antiferromagnetic", "kind_of_order_is_decided_in_this_method": false}, "notes_on_the_results": {"notes": ["The remaining notes are on the crystal's structure and ground state.", "The crystal's relaxation moved far from the starting structure.", "The magnetic order is undecided, since the lowest states are too close to rank with confidence. Only some starts reach its moments, and DFT often gives such a metal moments that the real one lacks, so this one's may not be real.", "With an open 4f shell on Yb, the crystal may really have a gap: in our tests r²SCAN left none in NaYbS₂, to which HSE06 gave 2.2 eV."]}, "run_times": {"this_property": ["HSE06 single point with band energies (28 atoms, 12 k-points, bands at 8 k-points, spin-polarised): 1.7 h on 32 vCPUs (AMD EPYC)."]}}